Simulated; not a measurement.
{"formula": "K3HoSi2O7", "space_group": "P6_3/mcm", "property": "electric field gradients and quadrupole couplings", "method": {"name": "r²SCAN", "program": "our DFT code", "known_error": "In our tests on 74 crystals, 83 quadrupole couplings of various elements lay typically 10% from the measured ones, and within 25% four times in five, though small ones can be far off."}, "notes": ["The gradients are for atoms at rest. Vzz is the tensor's principal value of largest size. A coupling is the size of eQVzz/h, for the isotope's tabulated quadrupole moment Q (Stone, IAEA, INDC(NDS)-0833, 2021). A site's number counts its element's sites in the structure's order.", "Any hyperfine field from the 4f moments of Ho is left out.", "The remaining notes are on the crystal's structure and ground state.", "Ho is calculated as trivalent, with its 4f electrons held in the core, so their moment and levels are left out. Its PAW file is pslibrary's, regenerated with an added f projector that was set by agreement with VASP.", "The gap in r²SCAN is usually too narrow, but the 4f levels that are left out, above all Pr's and Tb's, can really lie inside a wide gap, and make the real one narrower still."], "values": {"sites": {"K1": {"Vzz_1e21_V_per_m2": -5.23, "asymmetry": 0.0, "Vzz_axis": "along c", "isotope": "39K", "quadrupole_coupling_size_MHz": 7.63, "highest_NQR_line_MHz": 3.82}, "K2": {"Vzz_1e21_V_per_m2": -2.33, "asymmetry": 0.0, "Vzz_axis": "along c", "isotope": "39K", "quadrupole_coupling_size_MHz": 3.4, "highest_NQR_line_MHz": 1.7}, "K3": {"Vzz_1e21_V_per_m2": 4.06, "asymmetry": 0.7, "Vzz_axis": "at 89° to its shortest bond (to O)", "isotope": "39K", "quadrupole_coupling_size_MHz": 5.91, "highest_NQR_line_MHz": 3.19}, "Ho1": {"Vzz_1e21_V_per_m2": null}, "Ho2": {"Vzz_1e21_V_per_m2": null}, "Si": {"Vzz_1e21_V_per_m2": 2.65, "asymmetry": 0.18}, "O1": {"Vzz_1e21_V_per_m2": 6.92, "asymmetry": 0.49, "isotope": "17O", "quadrupole_coupling_size_MHz": 4.28, "highest_NQR_line_MHz": 1.23}, "O2": {"Vzz_1e21_V_per_m2": 4.0, "asymmetry": 0.06, "isotope": "17O", "quadrupole_coupling_size_MHz": 2.48, "highest_NQR_line_MHz": 0.743}, "O3": {"Vzz_1e21_V_per_m2": 4.1, "asymmetry": 0.1, "isotope": "17O", "quadrupole_coupling_size_MHz": 2.54, "highest_NQR_line_MHz": 0.76}}}, "structure": {"cell": {"a": 9.828, "c": 14.315}, "sites": [["K", "2b", 0, 0, 0], ["K", "4c", "1/3", "2/3", 0.25], ["K", "12k", 0.3319, 0, 0.0905], ["Ho", "2a", 0, 0, 0.25], ["Ho", "4d", "1/3", "2/3", 0], ["Si", "12k", 0.3419, 0, 0.6428], ["O", "6g", 0.5914, 0, 0.25], ["O", "12k", 0.1771, 0, 0.648], ["O", "24l", 0.1558, 0.4777, 0.5914]], "relaxed_in": "r²SCAN", "starting_structure": "a measured one from the Crystallography Open Database"}, "ground_state": {"method": "r²SCAN", "program": "our DFT code", "energy_above_hull_meV_per_atom": 0, "magnetic_order_without_4f_moments": "none"}, "notes_on_the_results": {"notes": ["In 10²¹ V/m², Vzz comes out as −18.9 (asymmetry 0.00) at Ho1 and −1.57 (asymmetry 0.00) at Ho2. That isn't given as a value, since the 4f electrons are frozen as a round shell, which leaves out their own gradient."]}, "run_times": {"this_property": ["Our DFT code, r²SCAN single point with electric field gradients (78 atoms, 48 k-points): 14 s on 16 vCPUs (AMD EPYC)."]}}